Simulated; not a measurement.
{"formula": "Ba10Bi4O3", "space_group": "I4/mmm", "property": "orbital make-up of the electronic states", "method": {"name": "r²SCAN+rVV10, with Löwdin's projections of the states", "program": "our DFT code", "known_error": "In our tests on 61 crystals, our DFT code and VASP agreed within 0.05 eV on a centre and 1 point on a share nine times in ten, but another choice of orbitals often changes a share by 10 to 60% of itself, and typically moves a centre by 0.1 eV, or by 0.3 for an early metal's d and 0.7 for a metal's p."}, "notes": ["Our DFT code projects the states on free atoms' orbitals, made orthogonal by Löwdin's method, and our own script averages over energy, so counts and shares are approximate.", "A shell's centre is the mean energy of the middle 80% of its filled states, over all its element's atoms, and its marks are the means around their 10% and 90% points. Its count includes its share of the bonds, so a formally empty shell has one too.", "What a shell has below the lowest energy that is counted, as in the 2s bands of N, O and F, is left out, so its count can be short.", "Energies are from the Fermi level, and states are counted down to −12 eV, or −17 for Ba 5p and Bi 6s. A shell may have gaps between its marks, so its centre is a mean and needn't be a level. Weight in a distant band can pull a mark far out, and the centre too.", "Densities of states are of both spins, and are converged to about 5%, except beside narrow peaks and in dips. Those at the Fermi level are averaged over about 0.1 eV, so beside a steep edge they take in its tail.", "The rest of the states lies in shells that aren't named, such as most elements' outer s, or in no orbital, as between the atoms. Most metals' empty p shells aren't projected on, so their neighbours' counts and shares take in part of that weight.", "The empty d shell of Ba is projected on for the shares, and not for the counts.", "The d shell of Ba is wide enough to take in part of the neighbours' states, so its weight at the Fermi level can be too high.", "These states are calculated without spin–orbit coupling, which would split Ba 5p and Bi 6p."], "values": {"filled_shells": {"Ba 5p": {"electrons_per_atom": 5.9, "centre_eV": -14.78, "lower_mark_eV": -15.3, "upper_mark_eV": -14.2}, "Bi 6s": {"electrons_per_atom": 1.8, "centre_eV": -10.9, "lower_mark_eV": -11.2, "upper_mark_eV": -10.7}, "Bi 6p": {"electrons_per_atom": 4.8, "centre_eV": -2.45, "lower_mark_eV": -3.1, "upper_mark_eV": -2.0}, "O 2p": {"electrons_per_atom": 5.3, "centre_eV": -4.36, "lower_mark_eV": -5.0, "upper_mark_eV": -3.7}}, "states_at_the_fermi_level_per_eV_per_atom": 0.44, "mean_states_per_eV_per_atom_in_ranges_from_the_fermi_level": {"−1.5 to 0 eV": 0.079, "−0.3 to 0 eV": 0.3, "0 to 0.3 eV": 0.56, "0 to 1.5 eV": 0.98}, "shares_at_the_fermi_level_percent": {"Ba 5d": 90, "Bi 6p": 4, "O 2p": 1, "the rest": 5}, "states_at_the_fermi_level_per_eV_per_atom_of_its_element": {"Ba 5d": 0.68, "Bi 6s": 0.007, "Bi 6p": 0.08, "O 2p": 0.013}}, "structure": {"cell": {"a": 5.371, "c": 39.875}, "sites": [["Ba", "4c", 0, 0.5, 0], ["Ba", "4e", 0, 0, 0.0681], ["Ba", "4e", 0, 0, 0.2129], ["Ba", "8g", 0, 0.5, 0.137], ["Bi", "4e", 0, 0, 0.3016], ["Bi", "4e", 0, 0, 0.4321], ["O", "2a", 0, 0, 0], ["O", "4e", 0, 0, 0.1371]], "relaxed_in": "r²SCAN+rVV10", "starting_structure": "a calculated one from the Alexandria database"}, "ground_state": {"method": "r²SCAN+rVV10", "program": "our DFT code", "energy_above_hull_meV_per_atom": 20, "magnetic_order": "none"}, "notes_on_the_results": {"notes": ["Within 1.5 eV of the Fermi level the density of states, per eV and atom and averaged over about 0.1 eV, is highest (1.24) at +1.20 eV. Unaveraged, it is under 0.002, as in a gap or a very light band, from about −1.44 to −0.79 eV."]}, "run_times": {"this_property": ["Our DFT code, r²SCAN+rVV10 single point with density of states, 2 runs (17 atoms, 7×7×7 k-mesh, 13×13×13 k-mesh for the density of states): 1.8 min each on 16 vCPUs (AMD EPYC).", "Of these, the runs added for the analysis of the shells (methods run: r²SCAN+rVV10) used 29 vCPU-minutes.", "Of these, the runs added for the analysis of the Fermi level (methods run: r²SCAN+rVV10) used 29 vCPU-minutes.", "A calculation may also rest on runs that weren't added for it."]}}